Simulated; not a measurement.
{"formula": "Ti3Cu4Ga2", "space_group": "C2/m", "property": "plasma frequency and Fermi velocity", "method": {"name": "r²SCAN", "program": "The DFT code and BoltzTraP2 26.3.1", "known_error": "In our tests on 28 metals, its plasma frequencies missed the measured ones by 13% in the median and were mostly too high, most of all in the magnets Fe and FeSn, at 1.7 and 2.6 times the measured."}, "notes": ["BoltzTraP2 interpolated the bands from 466 irreducible k-points. The sums over the Fermi surface are at 300 K, without spin–orbit coupling. The plasma frequency is Drude's, unscreened. All electrons are taken to have one mean free path λ, which isn't calculated. Correlations that make electrons heavier are left out.", "These are the figures of the magnetic order that is given, and can change much with that order.", "The remaining notes are on the crystal's structure and ground state.", "r²SCAN can give a metal moments that are too large, or that the real one lacks, and can choose the wrong order."], "structure": {"cell": {"a": 9.095, "b": 4.205, "c": 7.788, "beta": 122.95}, "sites": [["Ti", "2a", 0, 0, 0], ["Ti", "4i", 0.3304, 0, 0.3259], ["Cu", "4i", 0.055, 0, 0.3899], ["Cu", "4i", 0.2773, 0, 0.9441], ["Ga", "4i", 0.3902, 0, 0.722]], "relaxed_in": "r²SCAN", "starting_structure": "a calculated one from the Alexandria database"}, "values": {"plasma_frequency_eV": 3.91, "rms_fermi_velocity_1e5_m_per_s": 4.12, "resistivity_times_mean_free_path_1e-16_ohm_m2": 13.9, "lowest_plasma_frequency_eV": 2.49, "highest_plasma_frequency_eV": 5.78, "resistivity_times_mean_free_path_along_best_axis_1e-16_ohm_m2": 6.87, "resistivity_times_mean_free_path_along_worst_axis_1e-16_ohm_m2": 28.5}, "ground_state": {"method": "r²SCAN", "program": "dft", "energy_above_hull_meV_per_atom": 32, "magnetic_order": "antiferromagnetic"}, "notes_on_the_results": {"notes": ["The plasma frequency is 5.78 eV along [101], 2.53 along b and 2.49 at 11° from [10−1], with a root mean square of 3.91. On their own k-mesh, these sums have 0.48 states per eV and atom at the Fermi level.", "The resistivity times λ is 6.87 × 10⁻¹⁶ Ω m² along [101], 28.3 along b and 28.5 at 11° from [10−1], with a harmonic mean of 13.9.", "The remaining notes are on the crystal's structure and ground state.", "Against the structure on which the magnetic orders were first compared, the lowest one's relaxation shifts atoms by up to 0.05 Å."]}, "run_times": {"this_property": ["r²SCAN single point with band energies, 3 runs (9 atoms, 768 k-points, spin-polarised): from 47 s (bands at 182 k-points) to 58 s (bands at 466 k-points) on 16 vCPUs (AMD EPYC), summing to 2.6 min.", "BoltzTraP2, band interpolation and Boltzmann transport, 2 runs (9 atoms, 12 bands): 4 s (466 irreducible k-points) and 5 s (182 irreducible k-points) on 4 vCPUs (AMD EPYC).", "Together these used 43 vCPU-minutes."]}}